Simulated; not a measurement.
{"formula": "BaMgBiF", "space_group": "P4/nmm", "property": "Seebeck coefficient against doping and temperature", "of": {"carriers": "electrons"}, "method": {"name": "Boltzmann equation at a constant relaxation time, on HSE06's bands with spin–orbit coupling, as our own script fitted them to its levels and r²SCAN's", "program": "The DFT code and BoltzTraP2 26.3.1", "known_error": "In our tests on 16 doped crystals with gaps under 1 eV in r²SCAN, it missed 66 measured coefficients by 20 μV/K in the median, and nine in ten by under 70. Our checks add no k-points between the lines that a note describes, so a value can occasionally be off by several times what they show, above all where many bands cross near an edge, as in a supercell."}, "notes": ["Each mass is that of one parabolic band with as many electrons and the same conductivity or Seebeck coefficient. Those are of the electrons alone, and count the undoped crystal's own among them.", "The values without an axis are for grains of all orientations side by side.", "While one sign of carrier conducts, the coefficient depends on how the relaxation time changes with energy, and not on its length. The second set of values has scattering in proportion to the density of states, which in doped crystals missed measurements by more, nearly always falling short, and sometimes had the wrong sign.", "Doping only moves the Fermi level in the static crystal's bands, which is crude at 10²¹ per cm³. Phonon drag and polarons are left out, and whether the crystal can be so doped or so heated isn't calculated.", "The remaining notes are on the crystal's structure and ground state.", "Without spin–orbit coupling, the gap in r²SCAN+rVV10 of a compound of Pb, Bi or Po can be far wider than the real one, as it is in PbTe and Bi₂Te₃.", "With spin–orbit coupling a gap in r²SCAN+rVV10 is usually too narrow, so it needn't be nearer the real one than the gap without."], "caution": "Some of these results are doubtful; see the notes after them.", "structure": {"origin_choice": 2, "cell": {"a": 4.656, "c": 9.748}, "sites": [["Ba", "2c", 0.25, 0.25, 0.3655], ["Mg", "2a", 0.75, 0.25, 0], ["Bi", "2c", 0.25, 0.25, 0.8156], ["F", "2b", 0.75, 0.25, 0.5]], "relaxed_in": "r²SCAN+rVV10", "starting_structure": "a calculated one, made by putting other elements into a structure from the Materials Project or the Crystallography Open Database and relaxing it with the learned potential PET-OMat"}, "values": {"net_doping_per_cm3": [1e+18, 1e+19, 1e+20, 1e+21], "seebeck_coefficient_microvolt_per_K": {"300 K": [-378, -189, -60, -36], "600 K": [-474, -281, -124, -68], "900 K": [-506, -354, -187, -97]}, "seebeck_coefficient_with_scattering_by_density_of_states_microvolt_per_K": {"300 K": [-335, -148, -24, -17], "600 K": [-415, -221, -56, -23], "900 K": [-444, -271, -93, -28]}, "seebeck_coefficient_by_axis_microvolt_per_K": {"a": {"300 K": [-377, -188, -60, -33], "600 K": [-473, -279, -123, -64], "900 K": [-497, -351, -182, -92]}, "c": {"300 K": [-394, -202, -58, -48], "600 K": [-486, -290, -131, -87], "900 K": [-567, -376, -213, -116]}}, "conductivity_over_relaxation_time_1e18_per_ohm_m_s": {"300 K": [0.078, 0.77, 6.6, 46], "600 K": [0.071, 0.7, 6.2, 46], "900 K": [0.069, 0.64, 5.8, 45]}, "conductivity_over_relaxation_time_by_axis_1e18_per_ohm_m_s": {"a": {"300 K": [0.1, 1.0, 8.5, 55], "600 K": [0.094, 0.92, 8.1, 54], "900 K": [0.09, 0.83, 7.5, 54]}, "c": {"300 K": [0.026, 0.27, 2.6, 28], "600 K": [0.026, 0.26, 2.5, 28], "900 K": [0.026, 0.25, 2.5, 27]}}, "undoped_seebeck_coefficient_microvolt_per_K": {"600 K": -53, "900 K": -62}, "undoped_seebeck_coefficient_with_scattering_by_density_of_states_microvolt_per_K": {"600 K": -355, "900 K": -229}, "undoped_seebeck_coefficient_by_axis_microvolt_per_K": {"a": {"600 K": 9, "900 K": -11}, "c": {"600 K": -909, "900 K": -688}}, "undoped_conductivity_over_relaxation_time_1e18_per_ohm_m_s": {"600 K": 0.00074, "900 K": 0.023}, "undoped_conductivity_over_relaxation_time_by_axis_1e18_per_ohm_m_s": {"a": {"600 K": 0.001, "900 K": 0.032}, "c": {"600 K": 0.00015, "900 K": 0.0051}}, "undoped_carriers_of_each_sign_per_cm3": {"600 K": 5600000000000000.0, "900 K": 2e+17}, "fermi_level_above_the_conduction_band_bottom_eV": {"300 K": [-0.05, 0.02, 0.17, 0.48], "600 K": [-0.16, -0.03, 0.15, 0.47], "900 K": [-0.29, -0.11, 0.11, 0.46]}, "conductivity_mass_in_electron_masses": {"300 K": [0.36, 0.37, 0.43, 0.61], "600 K": [0.39, 0.4, 0.45, 0.62], "900 K": [0.44, 0.44, 0.48, 0.63]}, "seebeck_mass_in_electron_masses": {"300 K": [0.41, 0.41, 0.44, 1.2], "600 K": [0.43, 0.44, 0.51, 1.2], "900 K": [0.51, 0.52, 0.61, 1.2]}, "highest_power_factor_over_relaxation_time_1e10_W_per_m_K2_s": {"300 K": 6.0, "600 K": 21, "900 K": 42}, "doping_at_that_power_factor_per_cm3": {"300 K": 8e+20, "600 K": 1e+21, "900 K": 1e+21}, "seebeck_coefficient_at_that_power_factor_microvolt_per_K": {"300 K": -39, "600 K": -68, "900 K": -97}, "with_a_coefficient_of_at_least_100_microvolt_per_K": {"highest_power_factor_over_relaxation_time_1e10_W_per_m_K2_s": {"300 K": 2.9, "600 K": 12, "900 K": 41}, "doping_at_that_power_factor_per_cm3": {"300 K": 2e+19, "600 K": 2e+20, "900 K": 9e+20}, "seebeck_coefficient_at_that_power_factor_microvolt_per_K": {"300 K": -140, "600 K": -100, "900 K": -101}}, "gap_of_these_bands_eV": 0.9}, "ground_state": {"method": "r²SCAN+rVV10", "program": "dft", "energy_above_hull_meV_per_atom": 0, "magnetic_order": "none"}, "notes_on_the_results": {"notes": ["The bands are r²SCAN's, corrected by a fit to HSE06's own levels at 54 k-points. Near the edges the fit misses a point that is left out of it by about 1 meV, on average.", "The bands have a gap of 0.90 eV, against a gap of 0.83 eV in r²SCAN with spin–orbit coupling. HSE06 was made self-consistent on a thin k-mesh, which can widen a narrow gap by about 0.05 eV.", "Within 0.3 eV of their bottom, the conduction bands have minima at Γ (one valley).", "The sums count the calculated bands' states within 1.2 eV of the band edges, with BoltzTraP2's limit on the Fermi function's argument (fd._FD_XMAX) set to 60. For the second set, our script finds the mean squared velocity at each energy in bins of 0.005 meV, on up to eight randomly shifted k-meshes.", "BoltzTraP2 interpolated the bands from 217 k-points that symmetry leaves distinct, and misses further points near the edges by about 1 meV. The crystal's lattice planes lie up to 9.7 Å apart, so each k-point near a band edge was put on a line of 12 across the zone, at right angles to those planes. As a check, the sums were repeated with lines of half as many, and with a Fourier series that is smoother from one line to the next, each time with other random shifts. That changes the given tables of Seebeck coefficients and conductivities by 1% or less, with a coefficient's size taken as at least 86 μV/K and at most 500.", "The undoped crystal's own electrons and holes change the coefficient by 10 μV/K or more up to 10¹⁸ per cm³ at 900 K, and the second set's often at heavier doping and lower temperature too. Those values hang on the gap, and on giving electrons and holes the same relaxation time.", "The undoped values hang on the gap, and the coefficient above all on the assumption that electrons and holes have the same relaxation time. At 600 K they hold only for a perfect crystal, since a real one's defects can outnumber so few carriers. At 300 K so few carriers cross the gap that they aren't given.", "The highest power factor is sought among the dopings of 10¹⁷ to 10²¹ per cm³ that give the coefficient the carriers' own sign, and leave the Fermi level within 0.5 eV of the gap. At 600 and 900 K it is still rising at one of those limits. At 300, 600 and 900 K its coefficient is under 100 μV/K in size, so the carriers' own conduction of heat would leave a poor thermoelectric."]}, "run_times": {"this_property": ["r²SCAN single point, 2 runs (8 atoms): 9 s (75 k-points) and 16 s (192 k-points) on 4 vCPUs (AMD EPYC).", "r²SCAN single point with band energies, 2 runs (8 atoms, 75 k-points): 7 s (bands at 3 k-points) and 25 s (bands at 58 k-points) on 4 vCPUs (AMD EPYC).", "r²SCAN+SOC single point with band energies, 3 runs (8 atoms, 75 k-points): from 13 s (bands at 30 k-points) to 23 s (bands at 79 k-points) on 16 vCPUs, summing to 56 s.", "r²SCAN+SOC single point with band energies (8 atoms, 75 k-points, bands at 6 k-points): 19 s on 4 vCPUs (Intel Xeon).", "Gaussian-process model of a hybrid's correction to the bands, 3 runs: 1 s each on 4 vCPUs (AMD EPYC), summing to 3 s.", "HSE06+SOC single point with band energies, 2 runs (8 atoms, 16 k-points, light settings): 2.0 min (bands at 28 k-points) and 2.3 min (bands at 20 k-points) on 16 vCPUs (Intel Xeon).", "r²SCAN+SOC single point with band energies (8 atoms, 75 k-points, bands at 93 k-points): 40 s on 16 vCPUs (Intel Xeon).", "BoltzTraP2, band interpolation and Boltzmann transport, 3 runs (8 atoms, 5 bands): from 4 s (150 irreducible k-points) to 5 s (217 irreducible k-points) on 4 vCPUs (AMD EPYC), summing to 14 s.", "BoltzTraP2, band interpolation and search for valleys (8 atoms, 5 bands, 130 irreducible k-points): 3 s on 4 vCPUs (AMD EPYC).", "Together these used 1.7 vCPU-hours."]}}